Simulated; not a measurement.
{"formula": "Rb2NaCrI6", "space_group": "C2/m", "property": "magnetic ground state among collinear orders", "method": {"name": "r²SCAN+U+rVV10 (U = 1 eV on Cr)", "program": "dft", "known_error": "On oxides and halides with a U in our tests, it told rightly whether a magnet has a net moment or is an antiferromagnet in 158 of 184, missed measured ordered moments by 0.3 μB on average, and gave an order to 10 of 11 that really have none. Its competing phases and elements may have used any of our builds. Put on one zero, their energies agreed within 0.13 meV per atom in nine of ten, but about one magnetic run in fifty ended in another state."}, "notes": ["The moments are spins alone, and a site's is that within a sphere whose radius is about 0.4 of its atom's shortest bond.", "A label such as I2 counts that element's sites, in the structure's order.", "The values with spin–orbit coupling rest on a further run, with no atom moved and the spins started along c. All the others leave it out.", "In our tests on five chlorides and bromides, the gap in r²SCAN with a U was up to 1.5 eV too narrow.", "With spin–orbit coupling a gap in r²SCAN+U+rVV10 is usually too narrow, so it needn't be nearer the real one than the gap without."], "caution": "Some of these results are doubtful; see the notes after them.", "values": {"magnetic_order": "antiferromagnetic", "kind_of_order_is_decided_in_this_method": true, "net_moment_μB_per_formula_unit": 0.0, "site_moments_μB": {"Cr": [3.22, -3.22], "I2": [0.05, -0.05], "I1": [0.05, -0.05]}, "with_spin_orbit": {"sizes_of_spin_moments_μB": {"Cr": 3.24}}, "without_it_on_the_same_k_points": {"sizes_of_spin_moments_μB": {"Cr": 3.22}}, "list_of_orders": [{"order": "the ground state's order (spins opposed in none of the Cr–Cr pairs at 7.46 Å and half at 7.83 Å)", "energy_meV_per_magnetic_atom": -1.9}, {"order": "spins opposed in all of the Cr–Cr pairs at 7.46 Å and all at 7.83 Å", "energy_meV_per_magnetic_atom": -1.0}, {"order": "spins opposed in none of the Cr–Cr pairs at 7.46 Å and all at 7.83 Å", "energy_meV_per_magnetic_atom": -0.7}, {"order": "parallel spins", "energy_meV_per_magnetic_atom": 0}]}, "structure": {"cell": {"a": 13.461, "b": 8.005, "c": 7.463, "beta": 102.89}, "sites": [["Rb", "4i", 0.3317, 0, 0.2646], ["Na", "2a", 0, 0, 0], ["Cr", "2c", 0, 0, 0.5], ["I", "4i", 0.1732, 0, 0.7878], ["I", "8j", 0.0867, 0.2436, 0.3201]], "relaxed_in": "r²SCAN+U+rVV10 (U = 1 eV on Cr)", "starting_structure": "a calculated one, made by putting other elements into a structure from the Materials Project or the Crystallography Open Database and relaxing it with the learned potential PET-OMat"}, "ground_state": {"method": "r²SCAN+U+rVV10", "program": "dft", "energy_above_hull_meV_per_atom": 16}, "notes_on_the_results": {"notes": ["By their coarse meshes of k-points, the list's energies can be several meV off.", "The crystal's relaxation began in space group P-3m1 with 10 atoms in the primitive cell, and didn't keep that symmetry.", "Spins are parallel out to 7.46 Å, and opposed in half of the Cr–Cr pairs at 7.83 Å and in all at 8.01 Å. The spins form alternating (1 −1 0) layers, 6.8 Å apart. With its spins parallel, the net moment is 3.00 μB per formula unit, which counts the spin outside the spheres too.", "This is the lowest state found from 13 collinear starts. The list's distances and energies, per Cr, are from rougher runs with fewer k-points, on one structure close to the final one. With the two compared states relaxed and with the full k-points, this state lies 1.8 meV per Cr below parallel spins. The list leaves out further states.", "Parallel spins end 89 meV per Cr lower from a later start than from their first one, which may come from another structure, other moments or another filling of the orbitals.", "The ground state's band edges weren't searched for again with spin–orbit coupling, so its gap with that may be too wide."]}}